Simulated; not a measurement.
{"formula": "ZrCuSi", "space_group": "P4/nmm", "property": "optical response and colour of a metal", "method": {"name": "r²SCAN", "program": "dft", "known_error": "In our tests on 21 metals, its reflectance near 633 nm missed the measured one by 4 percentage points in the median, but by 19 to 28 in copper, TiN and AuAl₂, and in an earlier test by 38 in VN."}, "notes": ["The spectrum is that of independent particles, without local fields or spin–orbit coupling. The free electrons' damping isn't calculated, but taken as 0.1 eV. The transitions between bands are smeared by 0.1 eV, and their lifetimes, which would smooth peaks and dips, are left out.", "A reflectance is a flat surface's at normal incidence, and the colour is that of its mirror reflection in daylight. They and ε are means over polarisations. The film is free-standing and has that mean ε, and the sunlight is AM1.5G. The sphere is far smaller than the wavelength, and a value for a range is a mean over photon energy.", "r²SCAN puts the filled d bands of Cu too high, so any transitions from them begin too low, in a true metal by some tenths of an eV.", "The lowest plasmon is taken as the first energy at which ε₁ rises through zero with an ε₂ under 2, or under 5 if that zero is sharp. The strongest peak of energy loss can lie far higher. Over 8 eV ε₁ often grazes zero, so the plasmon can be many eV wide, and another zero could have counted. Its energy hasn't been tested against measurement."], "structure": {"origin_choice": 2, "cell": {"a": 3.756, "c": 6.624}, "sites": [["Zr", "2c", 0.25, 0.25, 0.3468], ["Cu", "2a", 0.75, 0.25, 0], ["Si", "2c", 0.25, 0.25, 0.7679]], "relaxed_in": "r²SCAN", "starting_structure": "a calculated one from the Alexandria database"}, "values": {"unscreened_plasma_energy_of_free_electrons_eV": 4.71, "least_unscreened_plasma_energy_over_polarisations_eV": 4.51, "polarisation_of_plasmon_and_onset": "none, as they are those of the mean ε", "lowest_plasmon_eV": 17.86, "interband_onset_eV": null, "reflectance_percent": {"450 nm": 47, "550 nm": 47, "633 nm": 46, "650 nm": 46}, "permittivity_at_633_nm": {"ε1": 7.3, "ε2": 17}, "interband_ε2": {"0.5 eV": 16, "0.75 eV": 26, "1 eV": 11, "1.25 eV": 17, "1.5 eV": 15, "2 eV": 17, "3 eV": 13, "5 eV": 11}, "colour_CIELAB": {"L*": 74, "a*": -2, "b*": 0, "C*": 2}, "sunlight_absorbed_by_an_opaque_piece_percent": 49, "daylight_through_a_10_nm_film_percent": 25, "width_of_hyperbolic_range_eV": 0.0, "absorption_of_a_small_sphere_in_water_um2_per_um3": {"400 to 700 nm": 14, "700 to 1350 nm": 7.1}, "mean_interband_ε2_from_800_to_2500_nm": 18}, "ground_state": {"method": "r²SCAN", "program": "dft", "energy_above_hull_meV_per_atom": 0, "magnetic_order": "none"}, "notes_on_the_results": {"notes": ["The free electrons' plasma energy is 4.71 eV (4.8 across c and 4.5 along c). The mean ε₁ first rises through zero at 1.07 eV, but with an ε₂ of 14 that is too damped to count as a plasmon. The lowest zero that is sharp, or has little loss, is the plasmon at 17.86 eV.", "Up to 8 eV, the mean ε₂ of the transitions between bands has local peaks of 27 at 0.7 eV, 18 at 2.3 eV, 16 at 3.6 eV and 11 at 4.9 eV. It is already over 1 at 0.3 eV, the lowest energy that is looked at, so no onset is given. A clear window, in which it stays under 1 just above the plasmon, is looked for only where the plasmon lies under 5 eV.", "Between 0.5 and 5 eV, a small sphere of it in water absorbs with its most prominent peak at 1.10 eV, where its cross-section for each volume is 8.0 μm² per μm³ and ε is −2.8 + 12i for the polarisation that absorbs most. By 5 eV that cross-section has risen further, to 46. The sphere's plasmon needs ε₁ near −3.5 and a small ε₂.", "From 4.90 eV to 5.64 eV, ε₁ is negative for one polarisation and positive for another, and that is the widest of several such stretches. But to count as hyperbolic it has to be larger in size than ε₂ in both, and no such range is 0.05 eV wide. Within that stretch it comes nearest at 5.28 eV, where ε is −1.6 + 8.9i across c and 2.1 + 8.4i along c."]}, "run_times": {"this_property": ["r²SCAN single point with independent-particle optics (6 atoms, 640 k-points, 320-point k-mesh for the optics, 75 bands, k·p interpolation between the k-points): 32 s on 4 vCPUs (AMD EPYC)."]}}